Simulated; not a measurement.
{"formula": "CsCa(N3)3·H2O", "space_group": "P-1", "property": "point defect", "of": {"defect": "N vacancy", "site": ["N", "2i", 0.0408, 0.8172, 0.4472]}, "method": {"name": "DD-RSH-CAM supercell at one k-point, with the atoms held where r²SCAN left them after a search in PBEsol, and corrected for its size", "program": "VASP 6.6.1, with our DFT code for the band gap and the permittivities, and pydefect 0.10.1 for the correction", "known_error": "Seven anion vacancies' levels were 0.2 eV from measured ones on average."}, "notes": ["Each charge's spin was chosen at a k-point that splits degenerate levels, and in PBEsol unless another came close there, so a higher one may be the true one. Only the nearest neighbours are listed, so longer bonds may be left out.", "The remaining notes are on the crystal's structure and ground state.", "r²SCAN makes azides too stable beside N₂. So an azide can seem stable though the real one would release energy by giving off N₂.", "The gap in r²SCAN is typically 20 to 30% too narrow, by our tests."], "caution": "Some of these results are doubtful; see the notes after them.", "values": {"host_band_gap_eV": 7.64, "stable_charges": [1, 0, -1, -2], "transition_levels": [{"charges": "+1/0", "above_valence_band_eV": 4.93, "below_conduction_band_eV": 2.71}, {"charges": "0/-1", "above_valence_band_eV": 6.07, "below_conduction_band_eV": 1.57}, {"charges": "-1/-2", "above_valence_band_eV": 7.04, "below_conduction_band_eV": 0.6}]}, "structure": {"cell": {"a": 6.835, "b": 7.569, "c": 8.793, "alpha": 71.24, "beta": 82.72, "gamma": 80.39}, "sites": [["Cs", "2i", 0.2424, 0.1806, 0.0956], ["Ca", "2i", 0.3097, 0.1871, 0.6], ["O", "2i", 0.1075, 0.4019, 0.7208], ["N", "2i", 0.0408, 0.8172, 0.4472], ["N", "2i", 0.1852, 0.8664, 0.4661], ["N", "2i", 0.2297, 0.6192, 0.893], ["N", "2i", 0.2559, 0.7743, 0.8705], ["N", "2i", 0.2799, 0.9313, 0.8504], ["N", "2i", 0.3077, 0.436, 0.3387], ["N", "2i", 0.3326, 0.9187, 0.4826], ["N", "2i", 0.3905, 0.5704, 0.2908], ["N", "2i", 0.4709, 0.7044, 0.2421], ["H", "2i", 0.026, 0.5419, 0.3113], ["H", "2i", 0.1565, 0.4909, 0.7612]], "relaxed_in": "r²SCAN", "starting_structure": "a measured one from the Crystallography Open Database"}, "ground_state": {"method": "r²SCAN", "program": "our DFT code", "energy_above_hull_meV_per_atom": 206, "magnetic_order": "none"}, "notes_on_the_results": {"notes": ["Charges from +3 to −3 were calculated, in a supercell of 84 atoms whose images lie 10.4 Å apart. There, at one mean-value k-point, away from Γ, VASP relaxed 15 defect structures with PBEsol, and then, with r²SCAN, the best at each charge that the defect held. A relaxation stops, often at its first step in the second functional, once it is predicted to gain under 4 meV more in the first or 8 meV in the second, and that gain is counted. One that runs out of steps may have up to 50 meV left. The size correction (after Kumagai and Oba) uses a static permittivity of 4.9 to 8.2 by axis. Of three sites it is on the one that is lowest at a charge of +1, by 0.01 and 0.15 eV in PBEsol. Its other charges were started only there, and on another site its levels may differ. Of the nine sites that N has, only three were calculated.", "VASP then ran DD-RSH-CAM on five of the defect's structures and on the perfect cell, with the atoms held. Those are the states that were stable in r²SCAN or might become so, and the hybrid hasn't tested any other charge. The valence-band top is the perfect cell's highest level, moved by r²SCAN's step from its k-point to the true top, and the gap of 7.6 eV is DD-RSH-CAM's by our DFT code. DD-RSH-CAM's share of exact exchange falls from 100% at short range to 38% at long range, which is the inverse of the crystal's electronic permittivity, and is half way between at 0.4 Å.", "As the Fermi level rises through the gap, the defect's charge goes from +1 to 0, then −1, then −2. (+1/0) lies 4.93 eV above the valence-band top and 2.71 eV below the conduction-band bottom. (0/−1) lies 6.07 eV above the valence-band top and 1.57 eV below the conduction-band bottom. (−1/−2) lies 7.04 eV above the valence-band top and 0.60 eV below the conduction-band bottom.", "Counting from the valence-band top, the study from r²SCAN's energies, in HSE06's gap of 5.4 eV, has (+1/0) at 3.49 eV; (0/−1) at 4.53 eV; (−1/−2) at 5.22 eV. That puts (+1/0) 1.92 eV, (0/−1) 0.88 eV and (−1/−2) 0.19 eV below HSE06's conduction-band bottom.", "At a charge of +1, one N atom nearby moves 1.1 Å, to lie between two empty sites, and then has 1 N at 1.12 Å, while one other N atom moves 1.1 Å towards the site. At a charge of 0, with one unpaired electron and 96% of the atoms' spin on two N, one N atom nearby moves 1.0 Å, to lie between two empty sites, and then has 1 N at 1.18 Å, while one other N atom moves 0.9 Å towards the site. At a charge of −1, with two unpaired electrons and 88% of the atoms' spin on two N, its nearest N (at first 1.16 Å away) moves about 0.4 Å inwards. At a charge of −2, with one unpaired electron and 65% of the atoms' spin on two N, its nearest N (at first 1.16 Å away) moves about 0.4 Å inwards.", "At a charge of +1, DD-RSH-CAM leaves a force of 4.2 eV/Å, net of any in the perfect cell, on an atom, so that state might gain up to some tenths of an eV by relaxing.", "In the study in r²SCAN, the last electron at a charge of −1 and −2 is bound hardly more deeply, if at all, than one that traps itself in the perfect crystal, which gains at least 1.43 eV with its self-interaction avoided. So it may belong or pass to the host, and those charges may not be stable. In our tests on nine oxides of Zn, Cd or main-group metals, DD-RSH-CAM's gap was always wider than the measured one, by 0.7 eV on average. So this gap may be too wide, and levels may lie nearer one edge or both than is given."]}, "run_times": {"this_property": ["Our DFT code, r²SCAN DFPT permittivity and Born charges with their ground state (28 atoms, 24 k-points, further k-points of its own for the field's response): 17 s on 16 vCPUs (Intel Xeon).", "Our DFT code, RPA@r²SCAN dielectric matrix at one q-point with its ground state (28 atoms, 2 k-points, 1,766 empty bands, 150 eV screening cutoff): 57 s on 16 vCPUs (AMD EPYC).", "Our DFT code, DD-RSH-CAM single point (28 atoms, 18 k-points): 2.2 min on 16 vCPUs (AMD EPYC).", "Our DFT code, DD-RSH-CAM's screened stand-in single point with band energies (28 atoms, 18 k-points, bands at 2 k-points): 2.7 min on 16 vCPUs (AMD EPYC).", "Our DFT code, r²SCAN single point (28 atoms, 24 k-points): 19 s on 4 vCPUs (AMD EPYC).", "Our DFT code, HSE06 single point with band energies (28 atoms, 18 k-points, bands at 2 k-points): 2.5 min on 16 vCPUs (AMD EPYC).", "Our DFT code, r²SCAN single point with band energies (28 atoms, 48 k-points, bands at 4 k-points): 9 s on 16 vCPUs (AMD EPYC).", "Our DFT code, r²SCAN DFPT Γ-point phonons, permittivity and Born charges with their ground state (28 atoms, 24 k-points, further k-points of its own for the field's response): 71 s on 16 vCPUs (AMD EPYC).", "pydefect, finite-size charge corrections, 20 runs: 2 to 3 s each on 4 vCPUs (AMD EPYC), summing to 49 s.", "Its runs, timed or not, include those on the perfect crystal, and the semilocal search for the defect's structures."]}}